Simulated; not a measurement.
{"title": "Pd dissolved in RuTi", "series": ["Guests in RuTi, on the Ru site", "Guests in RuTi, on the Ti site", "Pd in intermetallic compounds, on a host atom's site"], "method": "Plane-wave PAW DFT in our DFT code, in a neutral periodic cell of the ideal crystal, of fixed size, at 0 K, with no zero-point energy or spin–orbit coupling. The learned potential PET-OMat-S 1.0 proposed starting structures, and gives none of the values. r²SCAN relaxed them with quicker settings: a 2×2×2 k-mesh, a smearing of 0.2 eV, coarser grids, larger cores for a host's late metals, and plane waves that fade out around 390 eV. r²SCAN's energies are single points at those structures, on a 5×5×5 mesh (interpolated from a coarser one) with that cutoff at 450 eV and a search for lower electronic and magnetic states, and are extrapolated from a smearing of 0.1 eV to none. PBEsol, RPBE and optB86b-vdW gave single points on the coarse mesh, with spin only where r²SCAN has moments and with those structures stretched to each one's own lattice, and take r²SCAN's correction for the mesh.", "definitions": "A solution energy is that of putting one guest atom in the crystal, and is positive where that costs energy. The guest comes from face-centred cubic Pd. A removed host atom goes to a reservoir at either of two limits. Each is where the host meets that pure element (hexagonal close-packed Ru; hexagonal close-packed Ti) or, if that comes first, where the other element's vacancies cost nothing. Each method has its own limits, which are named as in r²SCAN. These are outer bounds, which ignore antisites, the host's other compounds and any that the guest would form. A relaxation volume is by how much the defect would swell a free crystal, from the cell's pressure. The strain energy is roughly what that swelling would take off the solution energy, and hasn't been taken off. A route's highest saddle includes the making of any vacancy, and so is its activation energy in equilibrium, along its easiest direction. Routes and sites that aren't listed aren't compared, and may be lower.", "known_errors": "These solution energies haven't been checked against measurements. In compounds, activation energies were on average 51% off the measured ones, and 9 of 10 were too high. That misses our mark for the values. In tests, a final mesh 1.6 times as dense moved 9 solution energies by 0.03 eV on average (0.9% of their size, and 0.06 eV at most). Cells of twice the size moved 15 solution energies by 0.05 eV on average (1.4% of their size, and 0.19 eV at most). VASP in our DFT code's place moved 9 solution energies by 0.01 eV on average (0.3% of their size, and 0.03 eV at most).", "doubts": ["Some of these results are doubtful; see the notes after them."], "host": {"name": "RuTi", "structure": "CsCl type", "space_group": "Pm-3m (221)", "r²SCAN lattice constants, Å": [3.066, 3.066, 3.066], "r²SCAN bulk modulus, GPa": 229, "supercell": "108 sites, at least 13.01 Å from their images", "formation energy, eV per atom": {"r²SCAN": -0.85, "PBEsol": -0.75, "RPBE": -0.74, "optB86b-vdW": -0.76}, "r²SCAN mean Bader charges, e": {"Ru": -1.45, "Ti": 1.45}, "r²SCAN chemical potentials, in eV from the pure elements'": {"Ru-rich": {"Ru": 0.0, "Ti": -1.7}, "Ti-rich": {"Ru": -1.7, "Ti": 0.0}}}, "sites": {"on the Ru site": {"solution energy, eV": {"against pure Ru": {"r²SCAN": 0.99, "PBEsol": 0.71, "RPBE": 0.79, "optB86b-vdW": 0.76}, "Ru-rich": {"r²SCAN": 0.99, "PBEsol": 0.71, "RPBE": 0.79, "optB86b-vdW": 0.76}, "Ti-rich": {"r²SCAN": -0.71, "PBEsol": -0.8, "RPBE": -0.69, "optB86b-vdW": -0.77}}, "agreement": "r²SCAN, PBEsol, RPBE and optB86b-vdW put its value against pure Ru from 0.71 to 0.99 eV, a spread of 28% of r²SCAN's value.", "in r²SCAN": {"guest's nearest atoms' distances, Å": {"Ti": [2.7, 2.7, 2.7, 2.7, 2.7, 2.7, 2.7, 2.7], "Ru": [3.06, 3.06, 3.06, 3.06, 3.06, 3.06]}, "guest's Bader charge, e": -1.34, "guest's Bader volume, Å³": 19.4, "guest's moment, μB": 0.0, "relaxation volume, Å³": 1.5, "those distances in the perfect crystal, Å": {"Ti": [2.66, 2.66, 2.66, 2.66, 2.66, 2.66, 2.66, 2.66], "Ru": [3.07, 3.07, 3.07, 3.07, 3.07, 3.07]}, "guest's distance from the site, Å": 0.0, "largest move of a host atom, Å": 0.04, "strain energy of the fixed cell, eV": 0.0, "atoms around the guest (x y z from it, Å)": "Ti 1.56 1.56 -1.56; Ti -1.56 1.56 -1.56; Ti 1.56 1.56 1.56; Ti 1.56 -1.56 1.56; Ti -1.56 1.56 1.56; Ti -1.56 -1.56 1.56; Ti 1.56 -1.56 -1.56; Ti -1.56 -1.56 -1.56; Ru 0.00 0.00 -3.06; Ru 0.00 0.00 3.06; Ru 0.00 3.06 0.00; Ru 3.06 0.00 0.00; Ru -3.06 0.00 0.00; Ru 0.00 -3.06 0.00"}}, "on the Ti site": {"solution energy, eV": {"against pure Ti": {"r²SCAN": 2.44, "PBEsol": 2.12, "RPBE": 2.06, "optB86b-vdW": 2.0}, "Ru-rich": {"r²SCAN": 0.75, "PBEsol": 0.61, "RPBE": 0.58, "optB86b-vdW": 0.47}, "Ti-rich": {"r²SCAN": 2.44, "PBEsol": 2.12, "RPBE": 2.06, "optB86b-vdW": 2.0}}, "agreement": "r²SCAN, PBEsol, RPBE and optB86b-vdW put its value against pure Ti from 2.00 to 2.44 eV, a spread of 18% of r²SCAN's value.", "in r²SCAN": {"guest's nearest atoms' distances, Å": {"Ru": [2.75, 2.75, 2.75, 2.75, 2.75, 2.75, 2.75, 2.75], "Ti": [2.95, 2.95, 2.95, 2.95, 2.95, 2.95]}, "guest's Bader charge, e": -0.64, "guest's Bader volume, Å³": 16.2, "guest's moment, μB": 0.0, "relaxation volume, Å³": 0.3, "those distances in the perfect crystal, Å": {"Ru": [2.66, 2.66, 2.66, 2.66, 2.66, 2.66, 2.66, 2.66], "Ti": [3.07, 3.07, 3.07, 3.07, 3.07, 3.07]}, "guest's distance from the site, Å": 0.0, "largest move of a host atom, Å": 0.12, "strain energy of the fixed cell, eV": 0.0, "atoms around the guest (x y z from it, Å)": "Ru -1.59 -1.59 -1.59; Ru -1.59 1.59 -1.59; Ru -1.59 -1.59 1.59; Ru -1.59 1.59 1.59; Ru 1.59 -1.59 -1.59; Ru 1.59 1.59 -1.59; Ru 1.59 -1.59 1.59; Ru 1.59 1.59 1.59; Ti 0.00 0.00 -2.95; Ti 0.00 0.00 2.95; Ti -2.95 0.00 0.00; Ti 0.00 -2.95 0.00; Ti 0.00 2.95 0.00; Ti 2.95 0.00 0.00"}}}, "compared": {"Ru-rich": {"lowest of these sites": {"r²SCAN": "Ti site", "PBEsol": "Ti site", "RPBE": "Ti site", "optB86b-vdW": "Ti site"}, "each route's highest saddle over the guest on its lowest site, eV": {"by Ru vacancies": {"r²SCAN": 7.07, "PBEsol": 6.72, "RPBE": 6.35, "optB86b-vdW": 6.75}, "by Ti vacancies": {"r²SCAN": 4.99, "PBEsol": 5.22, "RPBE": 4.6, "optB86b-vdW": 4.88}}, "lowest of these routes": {"r²SCAN": "by Ti vacancies", "PBEsol": "by Ti vacancies", "RPBE": "by Ti vacancies", "optB86b-vdW": "by Ti vacancies"}}, "Ti-rich": {"lowest of these sites": {"r²SCAN": "Ru site", "PBEsol": "Ru site", "RPBE": "Ru site", "optB86b-vdW": "Ru site"}, "each route's highest saddle over the guest on its lowest site, eV": {"by Ru vacancies": {"r²SCAN": 5.14, "PBEsol": 5.12, "RPBE": 4.67, "optB86b-vdW": 4.93}, "by Ti vacancies": {"r²SCAN": 9.84, "PBEsol": 9.66, "RPBE": 8.84, "optB86b-vdW": 9.17}}, "lowest of these routes": {"r²SCAN": "by Ru vacancies", "PBEsol": "by Ru vacancies", "RPBE": "by Ru vacancies", "optB86b-vdW": "by Ru vacancies"}}}, "notes_on_the_results": {"doubts": ["In r²SCAN the guest and a vacancy on the Ti sites still repel by 0.27 eV when 5.31 Å apart. If that comes from the cell's size, that site's solution, binding and activation energies are off by up to as much.", "The route by Ru vacancies has doubts, which its own record lists.", "The route by Ti vacancies has doubts, which its own record lists."]}, "run_times": ["r²SCAN relaxation of the perfect supercell, in our DFT code (108 atoms): 68 s on 16 vCPUs (AMD EPYC).", "r²SCAN single points at the full cutoff, on the fine mesh with a search for lower electronic states, and on the coarse mesh, in our DFT code (108 atoms): 961 s on 16 vCPUs (AMD EPYC).", "single points in PBEsol, RPBE, optB86b-vdW, in our DFT code (108 atoms): 217 s on 8 vCPUs (AMD EPYC).", "relaxations of a reference crystal or molecule in each functional, in our DFT code, 8 runs (1 to 2 atoms): 6 to 15 s each on 8 vCPUs (AMD EPYC, Intel Xeon).", "a search for single sites' forms with the learned potential PET-OMat-S 1.0, which only proposes structures, 2 runs (108 atoms): 35 to 39 s each on 4 vCPUs (AMD EPYC).", "r²SCAN relaxations of one site, in our DFT code, 2 runs (108 atoms): 105 to 127 s each on 8 vCPUs (AMD EPYC 9755).", "r²SCAN single points at the full cutoff, on the fine mesh with a search for lower electronic states, and on the coarse mesh, in our DFT code, 2 runs (108 atoms): 42 to 66 s each on one H100.", "single points in PBEsol, RPBE, optB86b-vdW, in our DFT code, 2 runs (108 atoms): 12 to 13 s each on one H100."]}